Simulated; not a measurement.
{"material": "amorphous Y₀.₇P₀.₃O₁.₈ on monolayer WSe₂", "family": "amorphous insulators on monolayer channels", "design": {"channel": "WSe2", "host": "Y", "guest": "P", "share": 0.3, "nitrogen": 0}, "what": "one periodic stack of amorphous Y₀.₇P₀.₃O₁.₈ and monolayer WSe₂, with two interfaces", "formula": "W12Y31H8O83P13Se24", "method": "A stack is periodic, with one perfect trigonal prismatic sheet of 12 formula units between the two faces of a film of the insulator. The film was melted and quenched alone by the learned potential PET-MAD, with every mass set to 25 u, and four hydrogens on each face, which extra anions balance (two H₂O in an oxide). Restraints kept it within 21 Å, the anions apart, and each hydrogen on an anion near its face. That potential, with D3's dispersion, laid the sheet on the film and set the stack's height. Then r²SCAN+rVV10 relaxed its atoms for up to about eight steps at Γ, and r²SCAN at one other k-point lined up the sheet and the film's middle by the potentials at their atoms. The insulator's edges are medians over 6 cells of the glass alone, which PET-MAD quenched and r²SCAN relaxed. They are from PBE0 with 1/ε∞ of exact exchange, in one snapshot of PET-MAD's zero-point and 300 K vibrations. The sheet is cut from the 2H crystal, as r²SCAN+rVV10 relaxes that. Its edges are the free sheet's in HSE06, each moved as spin–orbit coupling moves r²SCAN's. The code is our DFT code, but for the crystal, the spin–orbit shifts and the glass's ε∞, which are VASP's.", "check_against_measurements": {"summary": "This method failed its check, against 20 barriers for holes by photoemission on MoS₂ and WS₂ of one or more layers. A change of insulator was 1.31 eV off (root mean square), where 0.5 was allowed and predicting no change gives 1.28. The values were 1.0 eV off, and the worst, one each of TiO₂ and ZnO, 2.5 eV. Three changes of channel on silica were 0.95 eV off, against 0.57. Six conduction edges by internal photoemission were from 0.4 eV too low to 1.4 eV too high. These figures are from before hydrogen was tethered to the anions in the melt. The channel's gap, which the barrier for electrons subtracts, is unchecked, as are the density, the permittivity and the bonds.", "properties": {}}, "caveats": ["The barriers rest on the dipoles of the film's faces, which the potential and the assumed amount of hydrogen set, and the standard errors leave that out. The potential feels no long-range field, and nothing keeps a film unpolarised. So a stack's barriers are for the film's middle, between faces whose own can differ by 2 eV. An insulator that is grown on a sheet may meet it quite differently, and its screening of the sheet's gap isn't included.", "A stack has a gap if r²SCAN gives it over 0.3 eV at its one k-point. The others are averaged in, and the mean is unsound if they are the majority.", "By our own rule, a cell is partly crystallised if its cations' strongest Bragg peak is over half a perfect crystal's. Glassy ones have 0.15 to 0.4 of it, and some lie between.", "The hybrid's gaps of these glasses can miss those of real films by about 2 eV either way. Silica's is 9.9 eV against a measured 8.9 (Afanas'ev and Stesmans, 2000).", "The quick quench leaves defects in some films, such as molecules of water, or silicon with under four anions."], "this_stack": {"electron_barrier_ev": 3.599, "hole_barrier_ev": 1.698, "r2scan_gap_at_one_k_point_ev": 0.033}, "mean_of_all_stacks": {"electron_barrier_ev": 3.003, "hole_barrier_ev": 2.295, "percent_with_a_gap": 81.25}, "partly_crystallised": false, "strongest_bragg_peak_of_the_cations": 0.187, "closest_pair_across_without_hydrogen": {"atoms": "Se–O", "angstrom": 2.89}, "hydrogens_on_no_anion": 0, "oxygens_with_two_or_more_hydrogens": 0, "quench_ps": 14.7, "structure_from_learned_potential": {"lattice_angstrom": [[11.424, 0.0, 0.0], [-5.712, 9.894, 0.0], [0.0, 0.0, 25.641]], "sites_fractional": [["W", 0.1994, 0.6749, 0.0663], ["Se", 0.8691, 0.3395, 0.0016], ["Se", 0.865, 0.3418, 0.1302], ["W", 0.3662, 0.0076, 0.065], ["Se", 0.0346, 0.6746, 1.0], ["Se", 0.0311, 0.674, 0.1299], ["W", 0.1988, 0.1744, 0.0652], ["Se", 0.8659, 0.8413, 0.0], ["Se", 0.8654, 0.839, 0.1298], ["W", 0.3667, 0.5071, 0.0661], ["Se", 0.0321, 0.1747, 0.0012], ["Se", 0.032, 0.1718, 0.1313], ["W", 0.5321, 0.8413, 0.0656], ["Se", 0.1996, 0.5069, 0.0032], ["Se", 0.2004, 0.5082, 0.1314], ["W", 0.5329, 0.3402, 0.0642], ["Se", 0.1994, 0.0079, 0.0001], ["Se", 0.1987, 0.0076, 0.1291], ["W", 0.6996, 0.6735, 0.0643], ["Se", 0.3654, 0.3412, 0.0002], ["Se", 0.3668, 0.3396, 0.1297], ["W", 0.8655, 0.007, 0.0657], ["Se", 0.5314, 0.6738, 0.0006], ["Se", 0.5341, 0.6751, 0.1296], ["W", 0.6994, 0.1735, 0.0656], ["Se", 0.3654, 0.8398, 0.0007], ["Se", 0.3659, 0.8422, 0.1307], ["W", 0.8675, 0.5076, 0.0641], ["Se", 0.5338, 0.1733, 0.9999], ["Se", 0.5323, 0.1748, 0.1299], ["W", 0.0323, 0.8404, 0.0648], ["Se", 0.6997, 0.5064, 0.9988], ["Se", 0.7014, 0.5067, 0.1277], ["W", 0.0329, 0.3397, 0.0671], ["Se", 0.699, 0.0069, 0.0004], ["Se", 0.6989, 0.0073, 0.1309], ["P", 0.2747, 0.9661, 0.257], ["O", 0.3321, 0.0695, 0.6097], ["Y", 0.6306, 0.2916, 0.8354], ["Y", 0.7262, 0.9809, 0.8181], ["P", 0.323, 0.2677, 0.8197], ["O", 0.8196, 0.5958, 0.5988], ["O", 0.192, 0.6547, 0.6663], ["O", 0.6178, 0.423, 0.4519], ["O", 0.6936, 0.943, 0.3617], ["O", 0.9133, 0.5143, 0.7022], ["O", 0.1282, 0.8701, 0.2399], ["O", 0.4405, 0.8811, 0.6774], ["Y", 0.2622, 0.8302, 0.6107], ["O", 0.3743, 0.7014, 0.4401], ["O", 0.7731, 0.0026, 0.5724], ["O", 0.5483, 0.2526, 0.5602], ["O", 0.6127, 0.9398, 0.7427], ["O", 0.2441, 0.4256, 0.6274], ["Y", 0.2467, 0.6262, 0.5133], ["O", 0.9982, 0.0342, 0.546], ["O", 0.9705, 0.1369, 0.3077], ["P", 0.74, 0.5414, 0.4273], ["O", 0.3149, 0.0566, 0.733], ["O", 0.3963, 0.2998, 0.7611], ["O", 0.601, 0.0747, 0.298], ["O", 0.4204, 0.5388, 0.3882], ["Y", 0.816, 0.1111, 0.4214], ["O", 0.313, 0.9555, 0.4165], ["O", 0.3523, 0.4112, 0.8313], ["Y", 0.6286, 0.7253, 0.3523], ["P", 0.9552, 0.3157, 0.5059], ["P", 0.593, 0.9273, 0.6831], ["Y", 0.8073, 0.2721, 0.7157], ["O", 0.2505, 0.249, 0.5687], ["O", 0.4955, 0.244, 0.3576], ["Y", 0.9516, 0.3259, 0.8363], ["O", 0.8592, 0.2648, 0.2607], ["O", 0.867, 0.1182, 0.8831], ["O", 0.4178, 0.7254, 0.3453], ["O", 0.8654, 0.5924, 0.4635], ["O", 0.8015, 0.2355, 0.4923], ["O", 0.7921, 0.6468, 0.2693], ["Y", 0.7538, 0.0292, 0.2816], ["O", 0.9507, 0.9071, 0.6764], ["O", 0.4653, 0.4758, 0.5947], ["Y", 0.3834, 0.6429, 0.6508], ["O", 0.141, 0.4909, 0.8813], ["Y", 0.0579, 0.9748, 0.7499], ["O", 0.9559, 0.322, 0.5654], ["O", 0.6725, 0.3912, 0.2646], ["Y", 0.8236, 0.5805, 0.7582], ["O", 0.5559, 0.2054, 0.7493], ["Y", 0.4793, 0.2012, 0.4413], ["O", 0.1923, 0.5283, 0.3815], ["O", 0.5383, 0.7211, 0.8189], ["O", 0.3588, 0.5449, 0.73], ["P", 0.0334, 0.0631, 0.3399], ["O", 0.3371, 0.0979, 0.5118], ["O", 0.302, 0.9041, 0.3042], ["O", 0.9897, 0.3338, 0.6754], ["O", 0.0288, 0.4585, 0.4824], ["O", 0.3667, 0.7292, 0.5788], ["P", 0.1669, 0.8544, 0.4325], ["Y", 0.479, 0.9485, 0.3615], ["O", 0.8984, 0.3109, 0.3755], ["O", 0.0147, 0.2365, 0.4799], ["O", 0.2561, 0.4097, 0.2916], ["O", 0.3164, 0.2487, 0.4295], ["Y", 0.4358, 0.96, 0.7739], ["P", 0.3134, 0.401, 0.5789], ["O", 0.4626, 0.2734, 0.6742], ["Y", 0.1578, 0.3437, 0.7123], ["O", 0.1829, 0.128, 0.3254], ["Y", 0.6931, 0.278, 0.3359], ["O", 0.6833, 0.0671, 0.6604], ["Y", 0.9971, 0.5395, 0.406], ["O", 0.0153, 0.0925, 0.3974], ["O", 0.024, 0.7633, 0.7641], ["O", 0.7216, 0.6591, 0.4105], ["O", 0.8242, 0.3893, 0.7922], ["O", 0.116, 0.4584, 0.7793], ["O", 0.0913, 0.8641, 0.5956], ["O", 0.0966, 0.6441, 0.5652], ["O", 0.6547, 0.4917, 0.8133], ["O", 0.8666, 0.1674, 0.7756], ["O", 0.0826, 0.7733, 0.3842], ["O", 0.5679, 0.5129, 0.3142], ["P", 0.4297, 0.2039, 0.7255], ["Y", 0.9775, 0.4879, 0.6247], ["Y", 0.3631, 0.3267, 0.352], ["O", 0.8057, 0.8047, 0.552], ["Y", 0.1231, 0.0593, 0.6204], ["Y", 0.7089, 0.1563, 0.5775], ["Y", 0.7841, 0.7561, 0.6398], ["O", 0.8087, 0.9584, 0.4791], ["O", 0.1552, 0.7389, 0.4677], ["O", 0.1756, 0.1662, 0.8111], ["P", 0.6579, 0.5146, 0.2695], ["O", 0.6175, 0.1223, 0.4087], ["Y", 0.9694, 0.7269, 0.5357], ["O", 0.7801, 0.3075, 0.8938], ["Y", 0.1472, 0.1392, 0.4775], ["P", 0.4199, 0.11, 0.5605], ["O", 0.8696, 0.8975, 0.802], ["Y", 0.046, 0.3807, 0.3118], ["Y", 0.6276, 0.4187, 0.6203], ["O", 0.9541, 0.9117, 0.3262], ["O", 0.6564, 0.808, 0.268], ["O", 0.2894, 0.7601, 0.794], ["O", 0.0961, 0.9184, 0.4621], ["Y", 0.5403, 0.5669, 0.7707], ["O", 0.6801, 0.5939, 0.7013], ["Y", 0.3119, 0.5941, 0.8224], ["O", 0.2877, 0.4621, 0.5304], ["O", 0.6136, 0.8125, 0.6618], ["O", 0.1474, 0.1548, 0.6969], ["O", 0.0141, 0.5561, 0.3148], ["P", 0.842, 0.9503, 0.5359], ["O", 0.5751, 0.523, 0.2193], ["O", 0.7868, 0.492, 0.3782], ["O", 0.4022, 0.2201, 0.852], ["Y", 0.1151, 0.6364, 0.7428], ["O", 0.7507, 0.3203, 0.6316], ["O", 0.4777, 0.0127, 0.5591], ["O", 0.581, 0.06, 0.8327], ["P", 0.3456, 0.6192, 0.3901], ["Y", 0.9972, 0.7357, 0.3052], ["H", 0.4815, 0.4868, 0.2292], ["H", 0.8238, 0.3064, 0.2378], ["H", 0.3168, 0.5063, 0.2916], ["H", 0.6663, 0.7539, 0.2416], ["H", 0.8662, 0.8321, 0.8264], ["H", 0.9331, 0.0959, 0.8951], ["H", 0.145, 0.5029, 0.9185], ["H", 0.7564, 0.2211, 0.9089]]}, "structure_after_r2scan": {"lattice_angstrom": [[11.424, 0.0, 0.0], [-5.712, 9.894, 0.0], [0.0, 0.0, 25.641]], "sites_fractional": [["W", 0.2617, 0.6816, 0.0638], ["Se", 0.9301, 0.3482, 0.9986], ["Se", 0.9287, 0.3483, 0.129], ["W", 0.4274, 0.0139, 0.0631], ["Se", 0.0948, 0.6806, 0.9982], ["Se", 0.0942, 0.681, 0.1288], ["W", 0.2608, 0.1805, 0.0621], ["Se", 0.9281, 0.8478, 0.998], ["Se", 0.9281, 0.8475, 0.1287], ["W", 0.4294, 0.5141, 0.0635], ["Se", 0.0934, 0.1809, 0.9977], ["Se", 0.0952, 0.1799, 0.1287], ["W", 0.5943, 0.8481, 0.0631], ["Se", 0.2628, 0.5144, 0.9992], ["Se", 0.2626, 0.5146, 0.129], ["W", 0.5949, 0.3477, 0.0631], ["Se", 0.261, 0.0134, 0.9973], ["Se", 0.2612, 0.0151, 0.1277], ["W", 0.7615, 0.6811, 0.0633], ["Se", 0.4288, 0.3481, 0.9974], ["Se", 0.4262, 0.3445, 0.1278], ["W", 0.9277, 0.0142, 0.0633], ["Se", 0.595, 0.6812, 0.9978], ["Se", 0.5957, 0.6835, 0.1279], ["W", 0.762, 0.182, 0.0635], ["Se", 0.4273, 0.8472, 0.9979], ["Se", 0.4282, 0.8484, 0.1289], ["W", 0.9279, 0.5141, 0.0633], ["Se", 0.5942, 0.1804, 0.9983], ["Se", 0.5943, 0.181, 0.1287], ["W", 0.0948, 0.8475, 0.0632], ["Se", 0.7617, 0.5143, 0.9978], ["Se", 0.7613, 0.5142, 0.1285], ["W", 0.0952, 0.347, 0.0639], ["Se", 0.7608, 0.0145, 0.9982], ["Se", 0.7611, 0.0147, 0.1287], ["P", 0.2535, 0.9699, 0.2608], ["O", 0.3149, 0.0575, 0.612], ["Y", 0.622, 0.2923, 0.8369], ["Y", 0.7315, 0.9982, 0.8177], ["P", 0.3133, 0.2679, 0.8221], ["O", 0.8075, 0.5917, 0.5988], ["O", 0.1846, 0.6583, 0.6651], ["O", 0.5849, 0.4105, 0.4555], ["O", 0.6623, 0.93, 0.3638], ["O", 0.9072, 0.5213, 0.7035], ["O", 0.1129, 0.8788, 0.237], ["O", 0.4386, 0.8798, 0.6778], ["Y", 0.2484, 0.8251, 0.6088], ["O", 0.3513, 0.7002, 0.4359], ["O", 0.7525, 0.0029, 0.5678], ["O", 0.5294, 0.2482, 0.5647], ["O", 0.612, 0.9396, 0.7433], ["O", 0.2277, 0.4292, 0.6294], ["Y", 0.229, 0.6181, 0.5115], ["O", 0.989, 0.0447, 0.5514], ["O", 0.9429, 0.127, 0.3027], ["P", 0.707, 0.5265, 0.4295], ["O", 0.303, 0.0556, 0.735], ["O", 0.3825, 0.298, 0.7627], ["O", 0.5644, 0.057, 0.3002], ["O", 0.3907, 0.5284, 0.3874], ["Y", 0.7837, 0.1026, 0.4224], ["O", 0.2821, 0.9461, 0.4172], ["O", 0.3356, 0.4095, 0.8317], ["Y", 0.6011, 0.7121, 0.3517], ["P", 0.9309, 0.3143, 0.506], ["P", 0.5918, 0.9275, 0.6836], ["Y", 0.7941, 0.2759, 0.7165], ["O", 0.2557, 0.2553, 0.5781], ["O", 0.466, 0.2372, 0.3579], ["Y", 0.9467, 0.338, 0.837], ["O", 0.8218, 0.2514, 0.2613], ["O", 0.8752, 0.1349, 0.8823], ["O", 0.3872, 0.711, 0.3409], ["O", 0.8339, 0.5829, 0.4653], ["O", 0.7765, 0.2324, 0.4934], ["O", 0.7733, 0.6399, 0.275], ["Y", 0.7211, 0.0167, 0.2837], ["O", 0.9502, 0.918, 0.6793], ["O", 0.4546, 0.4931, 0.5998], ["Y", 0.3804, 0.6468, 0.6488], ["O", 0.1334, 0.5013, 0.883], ["Y", 0.0533, 0.9782, 0.7545], ["O", 0.9352, 0.3219, 0.5657], ["O", 0.6566, 0.3845, 0.2666], ["Y", 0.8149, 0.5816, 0.761], ["O", 0.5448, 0.2074, 0.7494], ["Y", 0.4453, 0.1902, 0.4413], ["O", 0.1631, 0.5199, 0.3817], ["O", 0.527, 0.7151, 0.8176], ["O", 0.3489, 0.5479, 0.7291], ["P", 0.0043, 0.0541, 0.3355], ["O", 0.3188, 0.0882, 0.5148], ["O", 0.2617, 0.8924, 0.3078], ["O", 0.9784, 0.3427, 0.676], ["O", 0.0036, 0.4573, 0.483], ["O", 0.3512, 0.7244, 0.5764], ["P", 0.1374, 0.8428, 0.4329], ["Y", 0.4458, 0.9319, 0.364], ["O", 0.8675, 0.296, 0.3756], ["O", 0.9912, 0.2373, 0.4791], ["O", 0.2195, 0.3959, 0.2924], ["O", 0.2777, 0.23, 0.4281], ["Y", 0.434, 0.9621, 0.7721], ["P", 0.3025, 0.4045, 0.5828], ["O", 0.4437, 0.271, 0.6751], ["Y", 0.1468, 0.352, 0.7131], ["O", 0.1547, 0.117, 0.3231], ["Y", 0.661, 0.2638, 0.3371], ["O", 0.6803, 0.0688, 0.6615], ["Y", 0.9672, 0.5308, 0.4055], ["O", 0.983, 0.0843, 0.3928], ["O", 0.0154, 0.767, 0.7654], ["O", 0.6866, 0.6417, 0.4107], ["O", 0.8134, 0.3921, 0.7925], ["O", 0.1084, 0.4675, 0.7794], ["O", 0.0612, 0.8525, 0.6013], ["O", 0.0846, 0.6471, 0.5642], ["O", 0.6401, 0.489, 0.8124], ["O", 0.8661, 0.1792, 0.7752], ["O", 0.0495, 0.7642, 0.3851], ["O", 0.5386, 0.5023, 0.3106], ["P", 0.4167, 0.2035, 0.7268], ["Y", 0.9619, 0.4929, 0.6241], ["Y", 0.3316, 0.3166, 0.3508], ["O", 0.7986, 0.8103, 0.5547], ["Y", 0.1178, 0.0624, 0.622], ["Y", 0.6926, 0.1587, 0.5794], ["Y", 0.788, 0.7565, 0.6409], ["O", 0.8218, 0.9642, 0.4786], ["O", 0.1278, 0.7265, 0.4667], ["O", 0.1675, 0.1592, 0.8153], ["P", 0.6398, 0.5064, 0.2701], ["O", 0.5856, 0.1107, 0.41], ["Y", 0.9508, 0.7211, 0.5339], ["O", 0.7784, 0.3201, 0.8952], ["Y", 0.0971, 0.118, 0.47], ["P", 0.4043, 0.1043, 0.5626], ["O", 0.8648, 0.9038, 0.8047], ["Y", 0.0126, 0.3696, 0.3106], ["Y", 0.6116, 0.4195, 0.6222], ["O", 0.9264, 0.9024, 0.3232], ["O", 0.6423, 0.7984, 0.2669], ["O", 0.2857, 0.7659, 0.7936], ["O", 0.0664, 0.9038, 0.4648], ["Y", 0.5266, 0.5621, 0.7681], ["O", 0.6746, 0.5922, 0.7012], ["Y", 0.3028, 0.5976, 0.8234], ["O", 0.2713, 0.4555, 0.5327], ["O", 0.6143, 0.8144, 0.6617], ["O", 0.1324, 0.1589, 0.7], ["O", 0.9848, 0.5474, 0.3156], ["P", 0.8348, 0.9553, 0.5375], ["O", 0.5728, 0.514, 0.2157], ["O", 0.7523, 0.472, 0.3819], ["O", 0.398, 0.2272, 0.8544], ["Y", 0.1116, 0.6459, 0.7417], ["O", 0.7352, 0.3227, 0.635], ["O", 0.4658, 0.0102, 0.561], ["O", 0.5806, 0.0682, 0.8307], ["P", 0.317, 0.6101, 0.3873], ["Y", 0.9859, 0.7367, 0.3037], ["H", 0.5044, 0.5378, 0.2234], ["H", 0.7825, 0.2939, 0.2408], ["H", 0.2833, 0.4915, 0.2893], ["H", 0.7014, 0.7701, 0.2515], ["H", 0.8531, 0.8346, 0.829], ["H", 0.9471, 0.1153, 0.8882], ["H", 0.1285, 0.5247, 0.9186], ["H", 0.762, 0.239, 0.9131]]}, "definitions": "The barrier for holes is the channel's valence edge less the insulator's, and that for electrons is the insulator's conduction edge less the channel's. By our own rule, the glass's valence edge passes over one filled level for every 20 anions, which in oxides usually puts it 0.2 to 0.7 eV under the highest, and with nitrogen can put it further. Its conduction edge passes over up to as many empty levels that are spread over fewer than ten atoms.", "run_times": ["r²SCAN and HSE06 on the channel in our DFT code, 2 runs (3 to 12 atoms): 24 to 45 s each on 16 vCPUs (AMD EPYC, Intel Xeon).", "melt, quench and vibrations of the glass with PET-MAD, 6 runs (101 atoms): 1,452 to 2,289 s each on 4 vCPUs (AMD EPYC).", "r²SCAN relaxation of the glass in our DFT code, 6 runs (101 atoms): 129 to 437 s each on 16 vCPUs (AMD EPYC).", "levels of the glass in our DFT code, once with HSE06 and twice with dielectric-dependent PBE0, 6 runs (101 atoms): 184 to 382 s each on 16 vCPUs (AMD EPYC).", "melt and quench of the film with PET-MAD, 16 runs (135 atoms): 2,142 to 3,860 s each on 4 vCPUs (AMD EPYC).", "relaxation of the sheet on the film with PET-MAD and D3, 16 runs (171 atoms): 523 to 756 s each on 4 vCPUs (AMD EPYC).", "r²SCAN+rVV10 relaxation of the stack in our DFT code, 16 runs (171 atoms): 76 to 296 s each on 16 vCPUs (AMD EPYC, Intel Xeon)."]}